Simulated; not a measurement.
{"formula": "Ni3AuN", "space_group": "Pmmm", "property": "orbital make-up of the electronic states", "method": {"name": "r²SCAN, with Löwdin's projections of the states", "program": "our DFT code", "known_error": "In our tests on 61 crystals, our DFT code and VASP agreed within 0.05 eV on a centre and 1 point on a share nine times in ten, but another choice of orbitals often changes a share by 10 to 60% of itself, and typically moves a centre by 0.1 eV, or by 0.3 for an early metal's d and 0.7 for a metal's p."}, "notes": ["Our DFT code projects the states on free atoms' orbitals, made orthogonal by Löwdin's method, and our own script averages over energy, so counts and shares are approximate.", "A shell's centre is the mean energy of the middle 80% of its filled states, over all its element's atoms, and its marks are the means around their 10% and 90% points. Its count includes its share of the bonds, so a formally empty shell has one too.", "What a shell has below the lowest energy that is counted, as in the 2s bands of N, O and F, is left out, so its count can be short.", "Energies are from the Fermi level, and states are counted down to −12 eV. A shell may have gaps between its marks, so its centre is a mean and needn't be a level. Weight in a distant band can pull a mark far out, and the centre too.", "Densities of states are of both spins, and are converged to about 5%, except beside narrow peaks and in dips. Those at the Fermi level are averaged over about 0.1 eV, so beside a steep edge they take in its tail.", "The rest of the states lies in shells that aren't named, such as most elements' outer s, or in no orbital, as between the atoms. Most metals' empty p shells aren't projected on, so their neighbours' counts and shares take in part of that weight.", "These states are calculated without spin–orbit coupling, which would split Au 5d."], "values": {"filled_shells": {"Ni 3d": {"electrons_per_atom": 8.7, "centre_eV": -1.83, "lower_mark_eV": -4.6, "upper_mark_eV": -0.6}, "Au 5d": {"electrons_per_atom": 9.7, "centre_eV": -4.56, "lower_mark_eV": -5.9, "upper_mark_eV": -1.9}, "N 2p": {"electrons_per_atom": 4.2, "centre_eV": -6.85, "lower_mark_eV": -8.3, "upper_mark_eV": -3.1}}, "states_at_the_fermi_level_per_eV_per_atom": 0.58, "mean_states_per_eV_per_atom_in_ranges_from_the_fermi_level": {"−1.5 to 0 eV": 1.75, "−0.3 to 0 eV": 0.68, "0 to 0.3 eV": 0.48, "0 to 1.5 eV": 0.47}, "shares_at_the_fermi_level_percent": {"Ni 3d": 70, "N 2p": 12, "Au 5d": 6, "the rest": 13}, "states_at_the_fermi_level_per_eV_per_atom_of_its_element": {"Ni 3d": 0.67, "Au 5d": 0.16, "N 2p": 0.34}}, "structure": {"cell": {"a": 2.819, "b": 3.674, "c": 5.401}, "sites": [["Ni", "1a", 0, 0, 0], ["Ni", "2t", 0.5, 0.5, 0.2393], ["Au", "1c", 0, 0, 0.5], ["N", "1e", 0, 0.5, 0]], "relaxed_in": "r²SCAN", "starting_structure": "a calculated one from the Alexandria database"}, "ground_state": {"method": "r²SCAN", "program": "our DFT code", "energy_above_hull_meV_per_atom": 94, "magnetic_order": "none"}, "notes_on_the_results": {"notes": ["Within 1.5 eV of the Fermi level the density of states, per eV and atom and averaged over about 0.1 eV, is highest (2.69) at −0.85 eV. It stays above half of that from −2.28 to −0.58 eV, which reaches beyond those 1.5 eV. Within 1.5 eV of the Fermi level it is lowest (0.38) at the upper end of that range.", "The remaining notes are on the crystal's structure and ground state.", "The crystal lies 94 meV per atom above another structure of this formula, one built by analogy with a form of Ni₃CuN, in space group Pm-3m."]}, "run_times": {"this_property": ["Our DFT code, r²SCAN single point with density of states (5 atoms, 910 k-points, 4,968-point k-mesh for the density of states): 7 s on 16 vCPUs (AMD EPYC)."]}}